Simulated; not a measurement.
{"formula": "GaC3H7S2", "space_group": "P-1", "property": "Bader charges", "method": {"name": "r²SCAN+rVV10, with Bader's analysis of the density", "program": "our DFT code", "known_error": "In our tests on over 100 crystals, our DFT code's and VASP's mean charges of an element differed by 0.01 e in the median, and by about 0.3 e at most, in perchlorates, where our DFT code's match a calculation with all the electrons."}, "notes": ["Sites are numbered by element in the order of the structure's list, and are given only where an element's atoms differ by 0.05 e or more.", "A Bader charge is not an oxidation state: in a salt it's usually smaller, and in an alloy it also counts how the atoms share the space.", "Our own script averages the atoms' charges, and gives any maximum of the density on a bond between two like atoms of a non-metal or metalloid to those atoms.", "The remaining notes are on the crystal's structure and ground state.", "In a crystal of molecules, the gap in r²SCAN+rVV10 was typically 35 to 45% narrower than by G₀W₀ in our tests."], "structure": {"cell": {"a": 6.476, "b": 6.624, "c": 7.07, "alpha": 73.87, "beta": 81.18, "gamma": 84.93}, "sites": [["Ga", "2i", 0.1429, 0.2836, 0.0187], ["C", "2i", 0.2071, 0.0657, 0.2528], ["C", "2i", 0.2284, 0.5686, 0.6011], ["C", "2i", 0.3262, 0.6926, 0.7122], ["H", "2i", 0.0627, 0.6141, 0.5953], ["H", "2i", 0.0925, 0.9447, 0.2885], ["H", "2i", 0.2009, 0.1305, 0.3797], ["H", "2i", 0.3071, 0.6053, 0.4479], ["H", "2i", 0.2996, 0.8615, 0.6483], ["H", "2i", 0.3628, -0.0061, 0.2237], ["H", "2i", 0.4944, 0.6569, 0.7052], ["S", "2i", 0.226, 0.6373, 0.978], ["S", "2i", 0.2611, 0.284, 0.7044]], "relaxed_in": "r²SCAN+rVV10", "starting_structure": "a measured one from the Crystallography Open Database"}, "values": {"mean_charges_e": {"Ga": 1.26, "C": -0.21, "H": 0.05, "S": -0.51}, "charges_of_unlike_sites_e": {"C1": -0.48, "C2": -0.07, "C3": -0.07}, "mean_basin_volumes_Å3": {"Ga": 13.3, "C": 10.3, "H": 6.2, "S": 28.2}}, "ground_state": {"method": "r²SCAN+rVV10", "program": "our DFT code", "energy_above_hull_meV_per_atom": 113, "magnetic_order": "none"}, "run_times": {"this_property": ["Our DFT code, r²SCAN+rVV10 single point with Bader charges (26 atoms, 144 k-points): 18 s on 16 vCPUs (AMD EPYC)."]}}